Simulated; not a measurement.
{"formula": "Rh4SnAs3", "space_group": "Imm2", "property": "Mössbauer parameters", "of": {"nucleus": "119Sn"}, "method": {"name": "r²SCAN", "program": "dft", "known_error": "In our tests its isomer shifts missed 27 measured ones by 0.12 mm/s on average, and its splittings were typically a quarter off, and too large for tin(II)."}, "notes": ["The parameters are for atoms at rest. Velocities are for the γ ray of 23.87 keV. The splitting has the sign of eQVzz, for the excited level's tabulated quadrupole moment Q of −132 mb (Stone, IAEA, INDC(NDS)-0833, 2021).", "The isomer shift is against CaSnO₃ or SnO₂, from the density at the nucleus by a straight line that is fitted to the measured shifts of 27 sites. How well it ranks similar crystals hasn't been tested.", "Spin–orbit coupling is left out, which can move the gradients at and beside Sn. In our tests it moved some heavy elements' by next to nothing, and Bi's in Bi₂Se₃ by over half."], "caution": "The crystal's structure or ground state is in some doubt; see the notes after the results.", "values": {"sites": {"Sn": {"isomer_shift_mm_per_s": 1.82, "quadrupole_splitting_mm_per_s": 0.57, "Vzz_1e21_V_per_m2": -6.75, "asymmetry": 0.32, "Vzz_axis": "along c"}}}, "structure": {"cell": {"a": 3.606, "b": 11.833, "c": 6.176}, "sites": [["Rh", "4d", 0, 0.1273, 0], ["Rh", "4d", 0, 0.3587, 0.0998], ["Sn", "2a", 0, 0, 0.39], ["As", "2b", 0, 0.5, 0.3734], ["As", "4d", 0, 0.2817, 0.7237]], "relaxed_in": "r²SCAN", "starting_structure": "a calculated one, made by putting other elements into a structure from the Materials Project or the Crystallography Open Database and relaxing it with the learned potential PET-OMat"}, "ground_state": {"method": "r²SCAN", "program": "dft", "energy_above_hull_meV_per_atom": 49, "magnetic_order": "none"}, "notes_on_the_results": {"notes": ["By Löwdin's projections, Sn's valence shell holds 1.45 s and 2.51 p electrons, of which the p orbital along the axis of Vzz holds 0.89 electrons, and the two across it 0.81 each on average. These counts move charge from anions to cations, so they compare only between sites with like neighbours, and to about 0.03 electron. In our tests an imbalance of under 0.2 electron followed the gradient poorly. In a few test crystals an s electron was worth about +3.6 mm/s of shift, and a p electron −0.4.", "The remaining notes are on the crystal's structure and ground state.", "Another structure of this formula, one from OQMD in space group Pm, lies 17 meV per atom below the crystal."]}, "run_times": {"this_property": ["r²SCAN single point with electric field gradients, 2 runs (8 atoms): 21 s (1,536 k-points) and 33 s (3,000 k-points) on 16 vCPUs (AMD EPYC).", "r²SCAN single point (8 atoms, 648 k-points): 68 s on 4 vCPUs (Intel Xeon).", "Together these used 19 vCPU-minutes."]}}